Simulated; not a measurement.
{"property": "hyperfine couplings of a paramagnetic defect, as ESR and ENDOR would see them", "host": "β-Si₃N₄", "formula": "Si3N4", "defect": "Mg on a site of Si next to an interstitial O", "symbol": "Mg_Si–O_i", "charge": -1, "spin_S": "1/2", "method": "Every coupling is calculated by DFT, and not measured, in the plane-wave PAW program VASP 6.6.1 (a patched build), with the tensors as in Szász, Hornos, Marsman and Gali (Phys. Rev. B 88, 075202). Each is under its method's name: the screened hybrid HSE06; DD-PBE0, an unscreened hybrid with a share of 1/ε∞ = 0.248 of exact exchange (with ε∞ from r²SCAN in our DFT code); the meta-GGA r²SCAN; or the GGA PBEsol. With less exact exchange a trapped carrier tends to spread further. The cell has 168 sites, on r²SCAN's lattice from our DFT code, with the Γ point alone, a cutoff of 405 eV and the PAW files Mg_pv, N, O and Si_GW. The starting structure and the spin came from an earlier search over sites, shapes and spins, in r²SCAN and HSE06 in our DFT code. HSE06 relaxed it at that spin, aiming at forces under 0.05 eV/Å. Each method was then made self-consistent at that one structure and spin, from HSE06's orbitals. The contact term includes VASP's perturbative term for the core's polarisation at N and O, which VASP finds with a GGA's potential in every method. It leaves out the frozen core's polarisation at Mg and Si. The calculation is scalar-relativistic, with no spin–orbit coupling, and so has no g shift and no orbital term. It has no vibrations either. Nuclear spins, moments and abundances are from EasySpin's table, after Stone (IAEA INDC(NDS)-0658 and 0650).", "lab_check": "For nuclei other than transition-metal guests' own, the method passed its check against 73 measured couplings of 45 centres: HSE06's median error in a coupling's size was 7%, with 65 within 30%. DD-PBE0's was 7%, r²SCAN's 10% and PBEsol's 19%. HSE06's median error in 16 measured quadrupole couplings' sizes was 8%, and 58 of 71 centres had the point group of their source's model. Signs weren't checked, and many of the measured values were read from abstracts or from others' tables. Another 8 measured centres have no finished calculation.", "known_error": "In tests in HSE06 on a few centres, the largest coupling of the atom with the most spin changed by up to 7% in a cell twice as large (5 centres, in SiC, AlN, Si₃N₄ and HfO₂), by up to 3% with a higher cutoff and finer grids (9 centres), and by under 1% when relaxed further (10). In the first two of those tests, weaker couplings changed by up to 11% and 6%. All of those were at the Γ point. For five more centres in smaller cells of InGaZnO₄, In₂O₃ and ZnO, three of them at a mean-value point, the higher cutoff and finer grids changed none by over 4%. In narrower gaps the spin reaches further, and the errors are larger: for Se⁺ in Si, in PBEsol, 512 sites on a mesh changed the nearest Si's coupling by about 20%, and a weaker one by over a factor of two. Each PAW file was tested on a few small radicals or free ions, against all-electron X2C in PySCF in the same functional, with the coupling's operator by our own code. Each isotope below has VASP's error in a for the worst test with s-like spin, and for the worst with pure p or d spin, whose a comes from polarisation alone, where there was such a test. Those errors are percentages of the all-electron HSE06 value, and a positive one lies on the side away from zero. With p or d spin, much of r²SCAN's and PBEsol's difference from HSE06 in a is this error in the core's treatment, so b and the atoms' spins compare the functionals more fairly. The field gradients weren't tested in that way. Quadrupole couplings of B, Zn, Ga, Ge and In may be somewhat off. Searching 61 defects again, with three times the random moves, found a lower state at 7 of their 183 stable charges (4%).", "definitions": "Couplings are for H = S·A·I, with the state's whole spin S, and include the sign of the isotope's magnetic moment. The isotropic part a is the contact term. The axial part b is half of the dipolar principal value of largest size, so an axial tensor has a + 2b along its axis and a − b across it. At g = 2, 28.0 MHz splits a line by 1 mT. Vzz is the electric field gradient's principal value of largest size, and η is |Vxx − Vyy|/|Vzz|. In the methods other than HSE06, b and Vzz are from the principal values whose axes lie nearest to HSE06's. An atom's spin is the net spin, in electrons, of all the space that is nearer to it than to any other atom, so a vacancy's is shared among its neighbours. The parts by angular momentum are those within its PAW sphere, which misses much of a diffuse orbital and can take in some of a neighbour's. Places are in Å from the defect's middle. They and the axes are in the Cartesian frame of the primitive cell below. A small v is a vacancy.", "structure_in_HSE06": {"in_words": "One O lies between the sites, with 1 N at 1.34 Å and 1 Mg at 2.25 Å. One Mg lies 0.31 Å from a 4-fold site of Si, with 4 N at 1.91 to 2.22 Å and 1 O at 2.25 Å. Those two atoms are 2.25 Å apart.", "atoms_as_element_x_y_z_spin": ["O -1.12 0.10 0.00 0.60", "Mg 1.12 -0.10 0.00 0.01", "N -0.80 -1.21 0.00 0.27", "N 2.44 -1.48 0.00 0.01", "N 0.93 0.81 1.69 0.02", "N 0.93 0.81 -1.68 0.02"]}, "spin_on_all_atoms_by_element": {"HSE06": {"Mg": 0.01, "N": 0.37, "O": 0.59, "Si": 0.02}, "DD-PBE0": {"Mg": 0.01, "N": 0.37, "O": 0.6, "Si": 0.02}, "r²SCAN": {"Mg": 0.01, "N": 0.42, "O": 0.55, "Si": 0.02}, "PBEsol": {"Mg": 0.01, "N": 0.47, "O": 0.49, "Si": 0.04}}, "isotopes": {"¹⁷O": {"I": "5/2", "γ/2π_MHz/T": -5.774, "Q_barn": -0.0256, "natural_abundance_percent": 0.038, "tests_on_radicals": {"with s-like spin": {"all_electron_a_in_HSE06_MHz": -275, "VASP's_error_percent": {"HSE06": 3, "r²SCAN": 15, "PBEsol": 6}}, "with pure p spin": {"all_electron_a_in_HSE06_MHz": -58.8, "VASP's_error_percent": {"HSE06": 5, "r²SCAN": 69, "PBEsol": 19}}, "VASP's_error_in_b_in_HSE06_percent": 2}}, "²⁵Mg": {"I": "5/2", "γ/2π_MHz/T": -2.608, "Q_barn": 0.199, "natural_abundance_percent": 10.0, "tests_on_radicals": {"with s-like spin": {"all_electron_a_in_HSE06_MHz": -177, "VASP's_error_percent": {"HSE06": 0, "r²SCAN": -6, "PBEsol": 0}}, "VASP's_error_in_b_in_HSE06_percent": 1}}, "¹⁴N": {"I": "1", "γ/2π_MHz/T": 3.078, "Q_barn": 0.02044, "natural_abundance_percent": 99.632, "tests_on_radicals": {"with s-like spin": {"all_electron_a_in_HSE06_MHz": 127, "VASP's_error_percent": {"HSE06": 2, "r²SCAN": 13, "PBEsol": 5}}, "with pure p spin": {"all_electron_a_in_HSE06_MHz": 26.2, "VASP's_error_percent": {"HSE06": 6, "r²SCAN": 67, "PBEsol": 22}}, "VASP's_error_in_b_in_HSE06_percent": 3}}, "²⁹Si": {"I": "1/2", "γ/2π_MHz/T": -8.465, "natural_abundance_percent": 4.6832, "tests_on_radicals": {"with s-like spin": {"all_electron_a_in_HSE06_MHz": -416, "VASP's_error_percent": {"HSE06": 1, "r²SCAN": -5, "PBEsol": 2}}, "with pure p spin": {"all_electron_a_in_HSE06_MHz": -145, "VASP's_error_percent": {"HSE06": 3, "r²SCAN": -15, "PBEsol": 8}}, "VASP's_error_in_b_in_HSE06_percent": -1}}}, "about_the_shells": "No symmetry was imposed on the runs. The approximate point group has those of the crystal's operations that keep the nearby atoms within 0.07 Å (0.2 Å in a flexible network, if its bonds match), and the main spins and their couplings within 15%, in HSE06 or on a mesh if one was run. Spins and tensors are averaged over it, since the supercell and its k-point often have less symmetry than the defect. Where they split like nuclei by more than that, the group found is too low. A shell is the nuclei of one element that lie about as far from the defect's middle and whose principal values match within about 5% of the largest, by symmetry or by chance. Its values are their mean, and its place, neighbours and axis are those of one of them. Only the defect's own atoms, those with the most spin and the most strongly coupled are given, and none that lies nearly as close to the defect's image in the next cell. The values are for one frozen structure, whose spin can be gathered on fewer atoms than ESR finds. A real centre that hops or tunnels between like distortions shows their average, and one on another of the host's sites may differ.", "approximate_point_group": "Cs", "shells": [{"nucleus": "¹⁷O", "count": 1, "role": "the defect's own and the one with the most spin in HSE06", "place_Å": "-1.12 0.10 0.00", "neighbours": "1 N at 1.34 Å and 1 Mg at 2.25 Å", "spin_on_each_atom": {"HSE06": 0.595, "DD-PBE0": 0.596, "r²SCAN": 0.551, "PBEsol": 0.486}, "spin_in_its_sphere_in_HSE06": {"s": 0.009, "p": 0.504}, "isotropic_a_MHz": {"HSE06": -40.2, "DD-PBE0": -39.5, "r²SCAN": -69.0, "PBEsol": -17.7}, "core's_part_of_a_in_HSE06_MHz": 85.5, "axial_b_MHz": {"HSE06": -102, "DD-PBE0": -102, "r²SCAN": -95.7, "PBEsol": -81.8}, "principal_values_in_HSE06_MHz": [-245, 62.9, 61.3], "axis_of_b_in_HSE06": "0.98 0.21 0.00", "quadrupole_coupling_eQVzz/h_MHz": {"HSE06": 16.7, "DD-PBE0": 16.7, "r²SCAN": 16.1, "PBEsol": 14.7}, "η_in_HSE06": 0.37}, {"nucleus": "²⁵Mg", "count": 1, "role": "the defect's own", "place_Å": "1.12 -0.10 0.00", "from_the_nearest_atom_with_the_most_spin_Å": 2.25, "neighbours": "4 N at 1.91 to 2.22 Å and 1 O at 2.25 Å", "spin_on_each_atom": {"HSE06": 0.008, "DD-PBE0": 0.008, "r²SCAN": 0.007, "PBEsol": 0.011}, "spin_in_its_sphere_in_HSE06": {"s": -0.001, "p": -0.002, "d": 0.002}, "isotropic_a_MHz": {"HSE06": 2.33, "DD-PBE0": 2.31, "r²SCAN": 2.0, "PBEsol": 1.33}, "axial_b_MHz": {"HSE06": -0.17, "DD-PBE0": -0.17, "r²SCAN": -0.21, "PBEsol": -0.3}, "principal_values_in_HSE06_MHz": [2.59, 2.42, 1.99], "axis_of_b_in_HSE06": "0.77 0.64 0.00", "quadrupole_coupling_eQVzz/h_MHz": {"HSE06": 26.8, "DD-PBE0": 26.7, "r²SCAN": 27.0, "PBEsol": 25.5}, "η_in_HSE06": 0.12}, {"nucleus": "¹⁴N", "count": 1, "place_Å": "-0.80 -1.21 0.00", "from_the_nearest_atom_with_the_most_spin_Å": 1.34, "neighbours": "1 O at 1.34 Å, 2 Si at 1.79 Å and 1 Mg at 2.22 Å", "spin_on_each_atom": {"HSE06": 0.27, "DD-PBE0": 0.271, "r²SCAN": 0.257, "PBEsol": 0.243}, "spin_in_its_sphere_in_HSE06": {"s": 0.008, "p": 0.17}, "isotropic_a_MHz": {"HSE06": 14.8, "DD-PBE0": 14.6, "r²SCAN": 19.0, "PBEsol": 8.89}, "core's_part_of_a_in_HSE06_MHz": -13.8, "axial_b_MHz": {"HSE06": 14.8, "DD-PBE0": 14.9, "r²SCAN": 14.1, "PBEsol": 12.6}, "principal_values_in_HSE06_MHz": [44.4, -0.13, -0.01], "axis_of_b_in_HSE06": "0.99 0.14 0.00", "quadrupole_coupling_eQVzz/h_MHz": {"HSE06": 4.29, "DD-PBE0": 4.29, "r²SCAN": 4.41, "PBEsol": 4.0}, "η_in_HSE06": 0.04}, {"nucleus": "²⁹Si", "count": 2, "place_Å": "-1.40 -1.84 -1.56", "from_the_nearest_atom_with_the_most_spin_Å": 2.5, "neighbours": "4 N at 1.71 to 1.79 Å", "spin_on_each_atom": {"HSE06": 0.009, "DD-PBE0": 0.009, "r²SCAN": 0.008, "PBEsol": 0.01}, "spin_in_its_sphere_in_HSE06": {"p": 0.002, "d": 0.004}, "isotropic_a_MHz": {"HSE06": -3.39, "DD-PBE0": -3.51, "r²SCAN": -1.79, "PBEsol": -4.21}, "axial_b_MHz": {"HSE06": -2.4, "DD-PBE0": -2.41, "r²SCAN": -2.27, "PBEsol": -2.19}, "principal_values_in_HSE06_MHz": [-8.18, -1.57, -0.41], "axis_of_b_in_HSE06": "-0.10 0.43 0.90"}, {"nucleus": "¹⁴N", "count": 1, "place_Å": "2.44 -1.48 0.00", "from_the_nearest_atom_with_the_most_spin_Å": 3.89, "neighbours": "2 Si at 1.64 to 1.65 Å and 1 Mg at 1.91 Å", "spin_on_each_atom": {"HSE06": 0.011, "DD-PBE0": 0.011, "r²SCAN": 0.016, "PBEsol": 0.021}, "spin_in_its_sphere_in_HSE06": {"s": 0.001, "p": 0.008}, "isotropic_a_MHz": {"HSE06": 2.03, "DD-PBE0": 2.05, "r²SCAN": 2.74, "PBEsol": 2.39}, "core's_part_of_a_in_HSE06_MHz": -0.55, "axial_b_MHz": {"HSE06": 0.69, "DD-PBE0": 0.68, "r²SCAN": 0.95, "PBEsol": 1.13}, "principal_values_in_HSE06_MHz": [3.4, 1.34, 1.34], "axis_of_b_in_HSE06": "0.94 -0.35 0.00", "quadrupole_coupling_eQVzz/h_MHz": {"HSE06": 1.61, "DD-PBE0": 1.61, "r²SCAN": 1.57, "PBEsol": 1.44}, "η_in_HSE06": 0.32}, {"nucleus": "¹⁴N", "count": 2, "place_Å": "0.93 0.81 1.69", "from_the_nearest_atom_with_the_most_spin_Å": 2.75, "neighbours": "2 Si at 1.64 to 1.66 Å and 1 Mg at 1.92 Å", "spin_on_each_atom": {"HSE06": 0.017, "DD-PBE0": 0.016, "r²SCAN": 0.031, "PBEsol": 0.042}, "spin_in_its_sphere_in_HSE06": {"p": 0.012}, "isotropic_a_MHz": {"HSE06": 0.6, "DD-PBE0": 0.58, "r²SCAN": 1.5, "PBEsol": 0.68}, "core's_part_of_a_in_HSE06_MHz": -0.88, "axial_b_MHz": {"HSE06": 1.1, "DD-PBE0": 1.08, "r²SCAN": 1.79, "PBEsol": 2.22}, "principal_values_in_HSE06_MHz": [2.81, -0.52, -0.48], "axis_of_b_in_HSE06": "0.82 0.16 0.55", "quadrupole_coupling_eQVzz/h_MHz": {"HSE06": 1.54, "DD-PBE0": 1.55, "r²SCAN": 1.47, "PBEsol": 1.32}, "η_in_HSE06": 0.18}, {"nucleus": "¹⁴N", "count": 1, "place_Å": "-3.93 1.05 0.00", "from_the_nearest_atom_with_the_most_spin_Å": 2.97, "neighbours": "3 Si at 1.74 Å", "spin_on_each_atom": {"HSE06": 0.014, "DD-PBE0": 0.014, "r²SCAN": 0.018, "PBEsol": 0.022}, "spin_in_its_sphere_in_HSE06": {"p": 0.01}, "isotropic_a_MHz": {"HSE06": 0.63, "DD-PBE0": 0.62, "r²SCAN": 1.09, "PBEsol": 0.48}, "core's_part_of_a_in_HSE06_MHz": -0.81, "axial_b_MHz": {"HSE06": 0.95, "DD-PBE0": 0.94, "r²SCAN": 1.18, "PBEsol": 1.29}, "principal_values_in_HSE06_MHz": [2.52, -0.33, -0.3], "axis_of_b_in_HSE06": "0.99 -0.15 0.00", "quadrupole_coupling_eQVzz/h_MHz": {"HSE06": -2.44, "DD-PBE0": -2.44, "r²SCAN": -2.36, "PBEsol": -2.22}, "η_in_HSE06": 0.06}, {"nucleus": "²⁹Si", "count": 1, "place_Å": "-3.77 -0.68 0.00", "from_the_nearest_atom_with_the_most_spin_Å": 2.76, "neighbours": "4 N at 1.72 to 1.75 Å", "spin_on_each_atom": {"HSE06": 0.0, "DD-PBE0": 0.0, "r²SCAN": 0.0, "PBEsol": 0.001}, "isotropic_a_MHz": {"HSE06": 1.72, "DD-PBE0": 1.74, "r²SCAN": 1.45, "PBEsol": 1.79}, "axial_b_MHz": {"HSE06": -0.57, "DD-PBE0": -0.57, "r²SCAN": -0.51, "PBEsol": -0.49}, "principal_values_in_HSE06_MHz": [2.42, 2.15, 0.59], "axis_of_b_in_HSE06": "1.00 0.01 0.00"}], "agreement_between_methods": {"about": "Each is against HSE06. The overlap is 1 − Σ|s − s′|/Σ(|s| + |s′|) over all atoms, and is 1 where their spins are the same. The counts and the mean are over the shells above that have a principal value of 5 MHz or more in HSE06, and the mean is of the changes' sizes, in the principal value whose axis lies nearest to that of HSE06's largest. DD-PBE0 has nearly HSE06's share of exact exchange in this host, so their agreement is little test.", "DD-PBE0": {"overlap_of_the_atoms'_spins": 1.0, "shells_with_the_same_sign_of_a": "3 of 3", "same_strongest_shell": true, "mean_change_in_the_largest_principal_value_percent": 1}, "r²SCAN": {"overlap_of_the_atoms'_spins": 0.94, "shells_with_the_same_sign_of_a": "3 of 3", "same_strongest_shell": true, "mean_change_in_the_largest_principal_value_percent": 12}, "PBEsol": {"overlap_of_the_atoms'_spins": 0.86, "shells_with_the_same_sign_of_a": "3 of 3", "same_strongest_shell": true, "mean_change_in_the_largest_principal_value_percent": 18}}, "host_crystal": {"space_group": "P6_3/m", "primitive_cell_Å": ["0.0000 0.0000 -2.9061", "3.8027 -6.5865 0.0000", "-7.6055 0.0000 0.0000"], "supercell_matrix": [[0, 2, 1], [0, 1, -1], [-4, -1, 0]], "nearest_image_Å": 13.2}, "run_times": ["a rough start in PBEsol or PBEsol+U, an HSE06 relaxation, and the couplings in HSE06 and then in the three other methods, in VASP (169 atoms): 6,069 s on 16 vCPUs (AMD EPYC)."]}